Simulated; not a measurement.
{"formula": "Fe4Ru8GaSi3", "space_group": "R-3m", "property": "Bader charges", "method": {"name": "r²SCAN, with Bader's analysis of the density", "program": "our DFT code", "known_error": "In our tests on over 100 crystals, our DFT code's and VASP's mean charges of an element differed by 0.01 e in the median, and by about 0.3 e at most, in perchlorates, where our DFT code's match a calculation with all the electrons."}, "notes": ["A Bader charge is not an oxidation state: in a salt it's usually smaller, and in an alloy it also counts how the atoms share the space.", "Our own script averages the atoms' charges, and gives any maximum of the density on a bond between two like atoms of a non-metal or metalloid to those atoms.", "Electrons between the atoms, as in an electride, count as an atom's unless the density has a maximum there.", "The remaining notes are on the crystal's structure and ground state.", "r²SCAN can give a metal moments that are too large, or that the real one lacks, and can choose the wrong order."], "structure": {"cell": {"a": 4.166, "c": 40.827}, "sites": [["Fe", "6c", 0, 0, 0.1253], ["Fe", "6c", 0, 0, 0.3747], ["Ru", "6c", 0, 0, 0.0643], ["Ru", "6c", 0, 0, 0.1875], ["Ru", "6c", 0, 0, 0.3108], ["Ru", "6c", 0, 0, 0.438], ["Ga", "3a", 0, 0, 0], ["Si", "3b", 0, 0, 0.5], ["Si", "6c", 0, 0, 0.2496]], "relaxed_in": "r²SCAN", "starting_structure": "a calculated one, made by putting other elements into a structure from the Materials Project or the Crystallography Open Database and relaxing it with the learned potential PET-OMat"}, "values": {"mean_charges_e": {"Fe": 0.67, "Ru": -0.59, "Ga": 0.44, "Si": 0.53}, "mean_basin_volumes_Å3": {"Fe": 9.4, "Ru": 15.5, "Ga": 10.9, "Si": 10.7}}, "ground_state": {"method": "r²SCAN", "program": "our DFT code", "energy_above_hull_meV_per_atom": 0, "magnetic_order": "ferromagnetic"}, "run_times": {"this_property": ["Our DFT code, r²SCAN single point with Bader charges (16 atoms, 1,024 k-points, spin-polarised): 63 s on 16 vCPUs (AMD EPYC)."]}}